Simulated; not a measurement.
{"material": "amorphous SiO₂/largely crystalline HfO₂ with an oxide layer of 75% Zr and 25% Mg", "family": "dipole layers between amorphous silica and largely crystalline hafnia", "design": {"dopant": "Mg", "codopant": "Zr", "share": 75}, "added_cations_1e14_per_cm2": {"Mg": 1.81, "Zr": 5.44}, "method": "Learned potentials made this structure. NEP89 quenched the two films, and PET-MAD relaxed them, and then, with every mass set to 25 u, melted the middle of the stack at 5000 K, held it at 3200 K for 4.5 ps, cooled it to 1400 K in 9 ps and then to 100 K, and relaxed it. r²SCAN at 500 eV (PAW, Γ point, dipole correction) then relaxed it for up to 12 steps, towards 0.12 eV/Å. Atoms tagged 0 stayed where the potentials put them, and those tagged 2 moved as one body. The undoped stacks' and crystalline oxides' values were calculated beforehand in the DFT code, with the same PAW files. A threshold shift is the vacuum step of a blank, which is the same stack with a layer of HfO₂, less this stack's.", "check_against_measurements": "This method missed its check: for six elements, differences between mean shifts were 0.32 V off, where 0.25 was allowed and predicting no change gives 0.44. That supports a large change's direction, and not its size. The other quantities are unchecked. No measured shift was compared for Zr.", "limits": "There is no silicon channel, gate metal or fixed charge, and the layer was put at the interface by hand. The potentials have no explicit long-range electrostatics. PET-MAD's energies favour large dipoles more than r²SCAN's do, so it probably exaggerates differences between layers. The slab's free faces can set its gap. The melt's height is fixed by an assumed volume for each oxide, which the added thickness mostly repeats.", "note": "This is one small glass. Its step scatters from glass to glass by 0.6 to 1.2 V, depending on the layer, so only the mean of many is a prediction. A state's shares are as the DFT code divides it among the atoms, and another division would give other shares.", "zero_of_the_shifts": "The blank only adds HfO₂ to HfO₂, which should shift nothing, yet its vacuum step lies 0.26 ± 0.05 V from that of the stack with no layer, for an unknown cause. So the zero of these shifts is unsure by about that much, and those from the blank were mostly more negative than the measured ones. This layer's mean shift is negative from the blank and positive from the stack with no layer, so the calculation doesn't show which way it moves a threshold.", "threshold_shift_of_all_cells_V": {"mean": -0.092, "standard_error": 0.061, "cells": 128, "mean_from_the_stack_with_no_layer": 0.173}, "r2SCAN": {"vacuum_step_hafnia_less_silica_eV": -1.322, "slab_gap_eV": 4.042, "highest_filled_state_shares": {"O": 0.95, "Si": 0.01, "Hf": 0.03, "Mg": 0.0, "Zr": 0.01}, "lowest_empty_state_shares": {"O": 0.37, "Si": 0.0, "Hf": 0.36, "Mg": 0.0, "Zr": 0.27}, "threshold_shift_V": -0.381, "largest_force_left_eV_per_angstrom": 0.116, "dopants": {"Mg": {"effective_coordination_number": 4.19, "oxygen_bond_angstrom": 2.047, "share_of_its_oxygens_on_Si": 0.75, "share_of_its_oxygens_on_Hf": 0.38}, "Zr": {"effective_coordination_number": 5.37, "oxygen_bond_angstrom": 2.093, "share_of_its_oxygens_on_Si": 0.32, "share_of_its_oxygens_on_Hf": 0.64}}, "Si_O_Si_bridges": 38, "oxygens_on_one_Si": 20, "O_O_bonds": 0}, "structure_from_the_learned_potentials": {"cell_angstrom": [10.5, 10.5, 29.0], "elements": "O O O O O Si Si Si Si O Si Si O O O O O O O O Si Si O O Si Si O O O O Si O O Si Si O O Si O O Si Si Si Si O Si O O O O O O Si Si O O O Si O O O O O Si O O O O O Si O O Hf O Hf Hf Hf Hf O O O O O O O O O O O Hf O O O O O O O O O O O O O O Hf Hf Hf O O O O O Hf Hf Hf O O O O O Hf Hf Hf Hf Hf Hf O Hf O Hf Hf O O O O O Hf Hf O O Hf O O O Mg O O Zr O O O O O Zr Mg O O O Zr Zr O O O Zr Zr O", "tags": "0110100111100100111001010110001111000011111110111000011100000000001110012211112111212112212221211212122112122121212112121221222211221111212221121111111111111111111111", "positions_angstrom": [[1.5, 6.109, 8.785], [8.075, 6.956, 14.608], [7.889, 10.382, 12.332], [9.453, 1.032, 5.458], [0.041, 9.882, 11.947], [4.208, 8.184, 6.463], [9.647, 2.476, 6.253], [9.069, 9.874, 11.332], [2.876, 9.409, 16.164], [3.4, 9.509, 10.474], [7.148, 4.583, 9.74], [3.072, 6.487, 8.652], [7.533, 4.379, 8.154], [1.648, 10.394, 15.794], [8.498, 3.562, 5.84], [2.8, 2.696, 7.777], [2.269, 1.631, 10.086], [0.212, 3.542, 11.42], [8.84, 5.679, 12.17], [9.347, 2.106, 7.816], [7.524, 4.675, 6.568], [1.498, 4.684, 14.587], [7.769, 8.031, 7.897], [6.645, 8.897, 15.188], [6.704, 9.218, 7.927], [0.338, 7.128, 9.069], [8.589, 8.312, 11.061], [3.265, 4.152, 5.693], [8.193, 6.123, 6.184], [9.105, 8.671, 5.657], [9.212, 4.026, 11.811], [5.035, 6.966, 15.86], [9.099, 0.307, 9.966], [4.966, 4.323, 11.831], [9.963, 10.041, 5.97], [0.976, 9.902, 5.45], [5.645, 8.907, 6.742], [2.952, 1.328, 8.642], [5.545, 0.228, 11.265], [3.338, 4.056, 11.7], [8.595, 6.728, 10.907], [2.434, 8.261, 10.696], [6.295, 10.058, 12.544], [5.998, 3.354, 14.388], [9.89, 6.327, 10.056], [2.338, 2.895, 6.221], [5.613, 3.194, 12.826], [3.328, 6.902, 10.244], [7.296, 6.164, 10.128], [3.351, 7.867, 7.816], [0.69, 3.065, 6.088], [9.98, 10.101, 7.592], [4.397, 5.188, 6.331], [4.82, 10.123, 9.988], [5.826, 9.071, 9.287], [5.071, 5.801, 12.575], [5.934, 4.643, 6.128], [2.359, 10.478, 6.065], [3.961, 5.355, 7.899], [3.424, 9.337, 5.643], [2.252, 0.192, 7.697], [2.692, 1.472, 5.47], [4.458, 0.77, 8.906], [8.807, 7.499, 6.79], [10.143, 7.243, 7.653], [4.354, 6.725, 5.716], [1.087, 8.39, 9.772], [8.242, 3.698, 10.555], [5.675, 4.201, 10.35], [9.003, 0.622, 8.373], [7.481, 0.161, 7.944], [2.118, 7.952, 12.253], [4.06, 5.132, 23.121], [5.21, 3.38, 23.546], [8.797, 5.032, 14.543], [5.034, 3.712, 17.252], [8.403, 2.116, 16.621], [8.65, 8.601, 15.813], [10.46, 3.39, 23.55], [1.741, 10.298, 19.858], [5.39, 8.762, 18.607], [1.541, 3.54, 19.762], [2.768, 3.388, 23.497], [4.16, 6.862, 19.516], [5.531, 5.132, 21.732], [8.018, 0.064, 16.57], [6.966, 6.711, 19.832], [5.53, 8.633, 21.73], [10.457, 10.389, 23.545], [3.455, 8.861, 19.458], [8.015, 10.388, 23.495], [8.057, 8.637, 21.538], [5.531, 1.635, 21.727], [4.217, 10.307, 16.299], [2.766, 10.385, 23.492], [9.631, 5.49, 18.843], [0.196, 5.529, 14.254], [2.81, 1.64, 21.537], [10.029, 1.72, 15.581], [2.808, 8.639, 21.533], [7.024, 2.262, 15.082], [5.207, 10.384, 23.542], [5.205, 6.882, 23.545], [6.632, 3.313, 19.951], [6.111, 7.068, 14.156], [1.396, 10.39, 22.019], [5.766, 1.537, 19.395], [8.059, 5.136, 21.54], [10.456, 6.886, 23.546], [6.64, 4.846, 14.612], [8.014, 6.89, 23.496], [3.921, 5.349, 17.531], [6.649, 3.384, 22.02], [6.064, 0.212, 15.664], [1.399, 3.39, 22.022], [9.947, 9.235, 14.468], [1.444, 5.588, 17.851], [8.06, 1.639, 21.539], [6.889, 10.499, 19.912], [8.017, 3.388, 23.497], [2.79, 5.396, 19.353], [4.058, 8.633, 23.118], [9.308, 8.637, 23.123], [7.842, 4.832, 19.362], [6.645, 6.884, 22.021], [9.312, 5.136, 23.124], [2.764, 6.889, 23.488], [4.063, 1.634, 23.121], [7.514, 7.713, 17.493], [2.413, 1.611, 19.329], [6.647, 10.385, 22.02], [0.28, 8.639, 21.733], [1.635, 7.023, 19.897], [4.112, 0.38, 19.356], [1.762, 0.929, 13.321], [6.244, 1.898, 17.493], [9.312, 1.639, 23.124], [0.131, 7.193, 18.412], [0.282, 1.643, 21.734], [2.809, 5.134, 21.535], [1.394, 6.888, 22.017], [8.989, 2.921, 18.426], [2.69, 8.492, 17.553], [0.28, 5.138, 21.731], [3.119, 6.193, 12.518], [5.977, 8.463, 12.701], [9.531, 8.648, 19.151], [5.592, 6.918, 17.838], [8.82, 3.478, 13.264], [5.688, 0.405, 13.777], [1.66, 3.308, 13.75], [1.45, 2.006, 17.622], [9.157, 4.119, 16.255], [1.145, 9.458, 13.61], [3.069, 6.649, 16.002], [4.678, 3.206, 15.373], [1.43, 3.893, 16.03], [2.708, 8.361, 14.939], [1.859, 2.529, 11.821], [7.609, 8.67, 19.318], [10.205, 7.584, 16.591], [4.089, 2.922, 18.851], [6.557, 4.928, 17.779], [1.389, 1.844, 15.326], [0.287, 3.836, 17.812], [2.773, 5.62, 14.392]]}, "structure_after_r2SCAN": {"cell_angstrom": [10.5, 10.5, 29.0], "elements": "O O O O O Si Si Si Si O Si Si O O O O O O O O Si Si O O Si Si O O O O Si O O Si Si O O Si O O Si Si Si Si O Si O O O O O O Si Si O O O Si O O O O O Si O O O O O Si O O Hf O Hf Hf Hf Hf O O O O O O O O O O O Hf O O O O O O O O O O O O O O Hf Hf Hf O O O O O Hf Hf Hf O O O O O Hf Hf Hf Hf Hf Hf O Hf O Hf Hf O O O O O Hf Hf O O Hf O O O Mg O O Zr O O O O O Zr Mg O O O Zr Zr O O O Zr Zr O", "tags": "0110100111100100111001010110001111000011111110111000011100000000001110012211112111212112212221211212122112122121212112121221222211221111212221121111111111111111111111", "positions_angstrom": [[1.5, 6.109, 8.785], [8.217, 7.224, 14.525], [7.964, 10.543, 12.352], [9.453, 1.032, 5.458], [0.098, 9.942, 11.897], [4.208, 8.184, 6.463], [9.647, 2.476, 6.253], [9.104, 9.972, 11.341], [3.007, 9.654, 16.111], [3.485, 9.554, 10.524], [7.215, 4.658, 9.729], [3.072, 6.487, 8.652], [7.533, 4.379, 8.154], [1.813, 10.665, 15.736], [8.498, 3.562, 5.84], [2.8, 2.696, 7.777], [2.289, 1.666, 10.086], [0.296, 3.724, 11.378], [8.852, 5.81, 12.16], [9.347, 2.106, 7.816], [7.524, 4.675, 6.568], [1.628, 4.922, 14.484], [7.769, 8.031, 7.897], [6.801, 9.169, 15.098], [6.704, 9.218, 7.927], [0.391, 7.198, 9.046], [8.548, 8.434, 11.081], [3.265, 4.152, 5.693], [8.193, 6.123, 6.184], [9.105, 8.671, 5.657], [9.293, 4.163, 11.804], [5.19, 7.236, 15.813], [9.114, 0.371, 9.963], [5.066, 4.485, 11.806], [9.963, 10.041, 5.97], [0.976, 9.902, 5.45], [5.645, 8.907, 6.742], [2.952, 1.328, 8.642], [5.633, 0.379, 11.21], [3.448, 4.196, 11.671], [8.626, 6.856, 10.897], [2.478, 8.334, 10.667], [6.357, 10.272, 12.533], [6.148, 3.597, 14.356], [9.977, 6.499, 10.128], [2.338, 2.895, 6.221], [5.763, 3.394, 12.804], [3.341, 6.942, 10.235], [7.39, 6.248, 10.056], [3.351, 7.867, 7.816], [0.69, 3.065, 6.088], [9.98, 10.101, 7.592], [4.397, 5.188, 6.331], [4.884, 10.173, 10.0], [5.854, 9.087, 9.305], [5.186, 5.974, 12.509], [5.934, 4.643, 6.128], [2.359, 10.478, 6.065], [3.961, 5.355, 7.899], [3.424, 9.337, 5.643], [2.252, 0.192, 7.697], [2.692, 1.472, 5.47], [4.458, 0.77, 8.906], [8.807, 7.499, 6.79], [10.143, 7.243, 7.653], [4.354, 6.725, 5.716], [1.179, 8.469, 9.688], [8.308, 3.8, 10.572], [5.739, 4.312, 10.32], [9.003, 0.622, 8.373], [7.481, 0.161, 7.944], [2.16, 8.06, 12.226], [4.276, 5.453, 23.026], [5.426, 3.702, 23.451], [8.946, 5.3, 14.47], [5.248, 4.007, 17.202], [8.537, 2.388, 16.602], [8.782, 8.865, 15.751], [10.676, 3.711, 23.455], [1.922, 10.618, 19.776], [5.566, 9.072, 18.517], [1.739, 3.874, 19.678], [2.984, 3.709, 23.402], [4.347, 7.179, 19.458], [5.747, 5.453, 21.637], [8.143, 0.327, 16.554], [7.171, 7.033, 19.736], [5.746, 8.955, 21.635], [10.673, 10.71, 23.45], [3.641, 9.177, 19.378], [8.231, 10.709, 23.4], [8.273, 8.958, 21.443], [5.748, 1.956, 21.632], [4.368, 10.517, 16.253], [2.982, 10.706, 23.398], [9.856, 5.857, 18.741], [0.342, 5.773, 14.105], [3.026, 1.961, 21.442], [10.137, 1.952, 15.555], [3.024, 8.96, 21.438], [7.176, 2.509, 15.048], [5.424, 10.705, 23.447], [5.421, 7.203, 23.45], [6.799, 3.654, 19.862], [6.247, 7.308, 14.113], [1.612, 10.711, 21.924], [5.926, 1.85, 19.354], [8.275, 5.457, 21.445], [10.672, 7.208, 23.451], [6.79, 5.089, 14.565], [8.23, 7.212, 23.401], [4.14, 5.635, 17.498], [6.865, 3.705, 21.925], [6.201, 0.458, 15.618], [1.615, 3.712, 21.927], [10.096, 9.548, 14.453], [1.675, 5.927, 17.711], [8.276, 1.961, 21.444], [7.072, 10.816, 19.817], [8.234, 3.709, 23.402], [2.978, 5.711, 19.267], [4.274, 8.954, 23.023], [9.525, 8.958, 23.028], [8.075, 5.13, 19.257], [6.861, 7.205, 21.926], [9.528, 5.458, 23.029], [2.98, 7.21, 23.394], [4.28, 1.955, 23.026], [7.665, 8.01, 17.404], [2.581, 1.932, 19.23], [6.863, 10.706, 21.925], [0.496, 8.96, 21.638], [1.822, 7.321, 19.817], [4.282, 0.687, 19.268], [1.824, 1.132, 13.238], [6.438, 2.208, 17.461], [9.528, 1.96, 23.03], [0.371, 7.554, 18.271], [0.498, 1.964, 21.639], [3.025, 5.455, 21.44], [1.61, 7.209, 21.922], [9.152, 3.303, 18.386], [2.766, 8.784, 17.524], [0.496, 5.459, 21.636], [3.235, 6.349, 12.44], [5.991, 8.688, 12.686], [9.725, 9.009, 18.959], [5.775, 7.2, 17.804], [8.963, 3.657, 13.283], [5.76, 0.662, 13.742], [1.77, 3.523, 13.682], [1.591, 2.328, 17.547], [9.328, 4.39, 16.179], [1.264, 9.656, 13.544], [3.222, 6.853, 15.946], [4.834, 3.468, 15.348], [1.542, 4.169, 15.937], [2.825, 8.578, 14.912], [1.943, 2.69, 11.772], [7.812, 8.994, 19.207], [10.326, 7.769, 16.455], [4.264, 3.213, 18.767], [6.776, 5.238, 17.692], [1.483, 2.094, 15.272], [0.452, 4.194, 17.718], [2.926, 5.83, 14.327]]}, "run_times": ["melt and quench of 2 cells with the learned potential PET-MAD, 64 runs (166 atoms): 2,265 to 5,915 s each on 4 vCPUs (AMD EPYC, Intel Xeon).", "r²SCAN relaxation, 128 runs (166 atoms): 116 to 1,186 s each on 16 vCPUs (AMD EPYC, Intel Xeon).", "HSE06 single point, 4 runs (166 atoms): 663 to 795 s each on 16 vCPUs (AMD EPYC, Intel Xeon)."]}